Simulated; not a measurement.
{"formula": "ZnFeO3", "space_group": "P-1", "property": "band gap", "method": {"name": "HSE06, without phonons or spin–orbit coupling", "program": "dft", "known_error": "In our tests on 44 magnetic insulators of 3d metals, HSE06 missed the measured gap, mostly an edge of absorption, by 0.7 eV on average, and was usually too wide."}, "notes": ["HSE06's band edges were sought on its k-mesh, at points where the ground state's bands lie at or near their edges, and where its own levels pointed to a narrower gap. So a place that symmetry doesn't fix is usually taken from those bands, and is only rough.", "Coordinates of k are in the reciprocal axes of the conventional cell.", "The remaining notes are on the crystal's structure and ground state.", "r²SCAN+U can choose the wrong magnetic order, or give one to a crystal that really has none."], "caution": "The crystal's structure or ground state is in some doubt; see the notes after the results.", "structure": {"cell": {"a": 4.947, "b": 5.004, "c": 5.323, "alpha": 62.48, "beta": 65.92, "gamma": 62.9}, "sites": [["Zn", "2i", 0.1352, 0.1344, 0.0901], ["Fe", "2i", 0.3463, 0.3406, 0.4625], ["O", "2i", 0.0814, 0.4452, 0.2506], ["O", "2i", 0.2653, 0.9627, 0.7319], ["O", "2i", 0.449, 0.7161, 0.2697]], "relaxed_in": "r²SCAN+U (U = 2.5 eV on Fe)", "starting_structure": "a calculated one from the Materials Project"}, "values": {"band_gap_eV": 1.94, "gap_type": "indirect", "valence_top_at": "Γ", "conduction_bottom_at": "near k = (0.27, 0.48, 0)", "least_direct_gap_eV": 2.08, "least_direct_gap_at": "near k = (0.4, 0.5, 0)", "sizes_of_the_largest_moments_within_atomic_spheres_μB": {"Fe": 3.27}}, "ground_state": {"method": "r²SCAN+U", "program": "dft", "energy_above_hull_meV_per_atom": 107, "band_gap_eV": 0.85, "magnetic_order": "antiferromagnetic", "kind_of_order_is_decided_in_this_method": false}, "notes_on_the_results": {"notes": ["The remaining notes are on the crystal's structure and ground state.", "The crystal's relaxation began in space group R-3 with 10 atoms in the primitive cell, and didn't keep that symmetry.", "The magnetic order is undecided, since the states that were compared may fill their orbitals differently.", "Against the structure on which the magnetic orders were first compared, the lowest one's relaxation strains the crystal by up to 4.7% and shifts atoms by up to 0.10 Å."]}, "run_times": {"this_property": ["HSE06 single point with band energies (10 atoms, 80 k-points, bands at 8 k-points, spin-polarised): 28 s on 16 vCPUs (AMD EPYC)."]}}